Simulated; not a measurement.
{"formula": "Ca2FeTaO6", "space_group": "P2_1/c", "property": "altermagnetism and spin splitting", "method": {"name": "r²SCAN+U (U = 2.5 eV on Fe)", "program": "dft", "known_error": "Its classing of a given order agreed with a second analysis for all 137 antiferromagnets in our tests, so it is as sure as the calculated order and structure."}, "notes": ["These values belong to the calculated collinear order, which may well not be the real one, and another order would have others.", "The values leave out spin–orbit coupling.", "The remaining notes are on the crystal's structure and ground state.", "In our tests on oxides, the gap in r²SCAN with a U missed measured ones by 0.5 eV on average, and was about as often too wide as too narrow.", "r²SCAN+U can choose the wrong magnetic order, or give one to a crystal that really has none."], "caution": "The crystal's structure or ground state is in some doubt; see the notes after the results.", "structure": {"cell": {"a": 5.428, "b": 5.566, "c": 9.441, "beta": 124.91}, "sites": [["Ca", "4e", 0.2371, 0.0486, 0.7486], ["Fe", "2a", 0, 0, 0], ["Ta", "2d", 0.5, 0, 0.5], ["O", "4e", 0.1612, 0.2026, 0.4546], ["O", "4e", 0.2511, 0.7089, 0.4518], ["O", "4e", 0.3417, 0.0272, 0.2523]], "relaxed_in": "r²SCAN+U (U = 2.5 eV on Fe)", "starting_structure": "a guess, made by putting other elements into another crystal's structure, and relaxing or resizing it with learned potentials"}, "values": {"is_altermagnet": false, "largest_spin_moment_within_a_sphere_μB": 4.03, "best_other_order_less_best_altermagnet_meV_per_magnetic_atom": -12}, "ground_state": {"method": "r²SCAN+U", "program": "dft", "energy_above_hull_meV_per_atom": 0, "magnetic_order": "antiferromagnetic"}, "notes_on_the_results": {"notes": ["In the calculated order, spins are opposed in all of the Fe–Fe pairs at 5.43 Å and in half at 5.49 Å. The real crystal's pattern can be another.", "It isn't an altermagnet, since a translation takes one spin's atoms to the other's, which makes the two spins' bands the same at every k-point. Of the orders that were searched, the best altermagnet lies 12 meV per Fe higher. That compares the best order of each sort on the structure and k-points of the search's rougher runs, and so leaves out what each gains by relaxing.", "The remaining notes are on the crystal's structure and ground state.", "Learned potentials relaxed some other structures of this formula and put them higher, and DFT didn't calculate them, so one may still be lower."]}}